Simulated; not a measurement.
{"material": "amorphous Ca₀.₆Hf₀.₄O₁.₄ on InAs", "family": "amorphous insulators on silicon, germanium and other cubic channels", "design": {"channel": "InAs", "host": "Ca", "guest": "Hf", "share": 0.4, "nitrogen": 0}, "what": "one periodic stack of amorphous Ca₀.₆Hf₀.₄O₁.₄ and InAs(001), with two interfaces", "formula": "Ca39Hf26In48As40O103", "method": "A stack is periodic, with two abrupt interfaces on InAs(001), and has no native oxide, interlayer, hydrogen or fixed charge. Both of the channel's faces end in In. The insulator has just enough extra anions to take the electrons of the faces' cut bonds. The insulator was melted and quenched between the faces by the learned potential PET-MAD, with every mass set to 25 u, under restraints that keep the channel whole, its back bonds free of anions, the anions apart and the film unpolarised. Then r²SCAN relaxed it for up to about eight steps at one k-point, with the channel's inner planes held, and lined up the two sides by the potentials at their atoms. The insulator's edges are medians over 6 cells of the glass alone, which PET-MAD quenched and r²SCAN relaxed. They are from PBE0 with 1/ε∞ of exact exchange, in one snapshot of PET-MAD's zero-point and 300 K vibrations. The channel's edges are HSE06's at r²SCAN's lattice, with the valence edge raised as spin–orbit coupling raises r²SCAN's. The code is our DFT code, but for the channel's lattice and spin–orbit shift and the glass's ε∞, which are VASP's.", "check_against_measurements": {"summary": "This method failed its check, against internal photoemission from one group on 12 channels and photoemission from seven groups on silicon. Between channels, a change in the insulator's conduction edge over the channel's valence edge was 0.68 eV off (root mean square), where 0.5 was allowed and predicting no change gives 0.70. A change of insulator was 0.69 eV off for electrons, against 0.64, and 0.87 for holes, against 0.92. Without silica, both were about twice as far off as predicting no change. Against internal photoemission, the conduction edges of insulators other than silica lay 0.5 eV too low on silicon, on average, and 0.5 eV too high on germanium. Barriers for holes were 0.7 eV too high on average, and Al₂O₃'s and HfO₂'s on silicon 0.9 to 2.3 eV too high. Nine of the alloy channels weren't compared, SiGe among them. The channel's gap, which the barrier for electrons subtracts, is unchecked, as are the density, the permittivity and the bonds.", "properties": {}}, "caveats": ["The potential feels no long-range field, and it sets where the ions near the interface end up, and so the interface's dipole. Melting eight pairs again in r²SCAN moved their mean barriers by up to 0.7 eV, and the standard errors leave that out.", "A stack has a gap if r²SCAN gives it over 0.3 eV at its one k-point. The others are averaged in, and the mean is unsound if they are the majority.", "By our own rule, a cell is partly crystallised if its cations' strongest Bragg peak is over half a perfect crystal's. Glassy ones have 0.15 to 0.4 of it, and some lie between.", "The hybrid's gaps of these glasses can miss those of real films by about 2 eV either way. Silica's is 9.9 eV against a measured 8.9 (Afanas'ev and Stesmans, 2000)."], "this_stack": {"electron_barrier_ev": 3.533, "hole_barrier_ev": 2.187, "r2scan_gap_at_one_k_point_ev": 1.227}, "mean_of_all_stacks": {"electron_barrier_ev": 3.398, "hole_barrier_ev": 2.322, "percent_with_a_gap": 100.0}, "partly_crystallised": false, "strongest_bragg_peak_of_the_cations": 0.181, "mean_atom_of_the_channel_faces": {"bonds_to_insulator_anions": 2.125, "bonds_to_insulator_cations": 0.062, "bonds_along_the_face": 0.0, "share_with_under_four_bonds": 0.125}, "largest_force_left_ev_angstrom": 0.052, "quench_ps": 14.1, "structure_from_learned_potential": {"lattice_angstrom": [[12.219, 0.0, 0.0], [0.0, 12.219, 0.0], [0.0, 0.0, 36.313]], "sites_fractional": [["In", 0.9902, 0.9716, 0.4188], ["In", 0.2762, 0.2866, 0.4115], ["In", 0.9732, 0.4597, 0.4453], ["In", 0.2627, 0.7469, 0.4268], ["In", 0.5302, 0.044, 0.4226], ["In", 0.742, 0.2514, 0.4194], ["In", 0.5112, 0.4891, 0.4013], ["In", 0.7768, 0.752, 0.4146], ["As", 0.1095, 0.3898, 0.3845], ["As", 0.3794, 0.1264, 0.3765], ["As", 0.1373, 0.865, 0.3804], ["As", 0.3678, 0.6271, 0.3755], ["As", 0.6448, 0.3665, 0.3683], ["As", 0.8793, 0.1224, 0.3819], ["As", 0.6265, 0.8823, 0.383], ["As", 0.8913, 0.6044, 0.3824], ["In", 0.0024, 0.2527, 0.3387], ["In", 0.252, 0.999, 0.3365], ["In", 0.0017, 0.744, 0.3383], ["In", 0.2413, 0.4985, 0.3365], ["In", 0.4985, 0.247, 0.3334], ["In", 0.7514, 0.0018, 0.3373], ["In", 0.5013, 0.7565, 0.3375], ["In", 0.7633, 0.5115, 0.334], ["As", 0.125, 0.125, 0.2944], ["As", 0.375, 0.375, 0.2944], ["As", 0.125, 0.625, 0.2944], ["As", 0.375, 0.875, 0.2944], ["As", 0.625, 0.125, 0.2944], ["As", 0.875, 0.375, 0.2944], ["As", 0.625, 0.625, 0.2944], ["As", 0.875, 0.875, 0.2944], ["In", 0.0, 0.0, 0.2524], ["In", 0.25, 0.25, 0.2524], ["In", 0.0, 0.5, 0.2524], ["In", 0.25, 0.75, 0.2524], ["In", 0.5, 0.0, 0.2524], ["In", 0.75, 0.25, 0.2524], ["In", 0.5, 0.5, 0.2524], ["In", 0.75, 0.75, 0.2524], ["As", 0.125, 0.375, 0.2103], ["As", 0.375, 0.125, 0.2103], ["As", 0.125, 0.875, 0.2103], ["As", 0.375, 0.625, 0.2103], ["As", 0.625, 0.375, 0.2103], ["As", 0.875, 0.125, 0.2103], ["As", 0.625, 0.875, 0.2103], ["As", 0.875, 0.625, 0.2103], ["In", 0.0, 0.25, 0.1682], ["In", 0.25, 0.0, 0.1682], ["In", 0.0, 0.75, 0.1682], ["In", 0.25, 0.5, 0.1682], ["In", 0.5, 0.25, 0.1682], ["In", 0.75, 0.0, 0.1682], ["In", 0.5, 0.75, 0.1682], ["In", 0.75, 0.5, 0.1682], ["As", 0.125, 0.125, 0.1262], ["As", 0.375, 0.375, 0.1262], ["As", 0.125, 0.625, 0.1262], ["As", 0.375, 0.875, 0.1262], ["As", 0.625, 0.125, 0.1262], ["As", 0.875, 0.375, 0.1262], ["As", 0.625, 0.625, 0.1262], ["As", 0.875, 0.875, 0.1262], ["In", 0.986, 0.0137, 0.0866], ["In", 0.2488, 0.2524, 0.0839], ["In", 0.9959, 0.504, 0.0836], ["In", 0.2529, 0.7542, 0.084], ["In", 0.4954, 0.9996, 0.0827], ["In", 0.7467, 0.2587, 0.0838], ["In", 0.5051, 0.4955, 0.0837], ["In", 0.7512, 0.7503, 0.084], ["As", 0.1272, 0.3812, 0.0429], ["As", 0.3665, 0.1252, 0.0416], ["As", 0.1202, 0.8926, 0.0499], ["As", 0.3995, 0.6397, 0.0439], ["As", 0.6297, 0.381, 0.0369], ["As", 0.8796, 0.144, 0.0423], ["As", 0.636, 0.8844, 0.0409], ["As", 0.8599, 0.6156, 0.0409], ["In", 0.9998, 0.27, 0.9964], ["In", 0.2191, 0.015, 0.0008], ["In", 0.0084, 0.7484, 0.017], ["In", 0.2486, 0.5306, 0.0117], ["In", 0.5266, 0.2151, 0.0051], ["In", 0.7118, 0.0641, 0.0067], ["In", 0.5532, 0.7303, 0.9994], ["In", 0.7551, 0.4871, 0.9847], ["Hf", 0.2518, 0.3533, 0.6063], ["O", 0.15, 0.6823, 0.8363], ["Ca", 0.0263, 0.8339, 0.5796], ["O", 0.1916, 0.9988, 0.6939], ["Hf", 0.8248, 0.6943, 0.7801], ["O", 0.3916, 0.1461, 0.5348], ["O", 0.4093, 0.3634, 0.5951], ["Hf", 0.0184, 0.9976, 0.5187], ["Hf", 0.7347, 0.5074, 0.866], ["O", 0.8907, 0.8518, 0.44], ["O", 0.4014, 0.8035, 0.4534], ["O", 0.1246, 0.137, 0.8709], ["Ca", 0.7894, 0.2752, 0.6539], ["Ca", 0.5299, 0.961, 0.8671], ["O", 0.4409, 0.0499, 0.4705], ["O", 0.6563, 0.3926, 0.7525], ["O", 0.4404, 0.1333, 0.6476], ["Ca", 0.4824, 0.3034, 0.6573], ["Ca", 0.7849, 0.8888, 0.4895], ["Hf", 0.6316, 0.9414, 0.7766], ["Ca", 0.9716, 0.4904, 0.5394], ["O", 0.1012, 0.9894, 0.7893], ["O", 0.3492, 0.4203, 0.5106], ["Ca", 0.3773, 0.5402, 0.4672], ["Ca", 0.256, 0.1468, 0.6637], ["Ca", 0.1679, 0.8173, 0.6869], ["O", 0.2681, 0.2148, 0.4619], ["O", 0.5532, 0.5816, 0.4475], ["Ca", 0.2741, 0.4132, 0.9146], ["O", 0.9321, 0.8511, 0.5234], ["O", 0.3601, 0.063, 0.7507], ["Ca", 0.9292, 0.2393, 0.4922], ["Ca", 0.2484, 0.2766, 0.8491], ["O", 0.1374, 0.1891, 0.7292], ["Ca", 0.2826, 0.6354, 0.7553], ["O", 0.3758, 0.3081, 0.7959], ["Hf", 0.1927, 0.0475, 0.7457], ["O", 0.8794, 0.3714, 0.973], ["Ca", 0.0296, 0.2005, 0.5853], ["Hf", 0.0541, 0.8919, 0.9194], ["O", 0.172, 0.4845, 0.6332], ["Ca", 0.5445, 0.6903, 0.8988], ["O", 0.9796, 0.7142, 0.7655], ["O", 0.5099, 0.8923, 0.7403], ["O", 0.0809, 0.9958, 0.4651], ["O", 0.4882, 0.9827, 0.8046], ["O", 0.7851, 0.218, 0.7941], ["O", 0.1263, 0.7971, 0.6281], ["Hf", 0.6812, 0.2184, 0.7493], ["O", 0.5204, 0.24, 0.9494], ["Ca", 0.4734, 0.3721, 0.7479], ["O", 0.8991, 0.4506, 0.8662], ["Hf", 0.1886, 0.0357, 0.8346], ["Ca", 0.9758, 0.4489, 0.635], ["Hf", 0.8226, 0.0331, 0.9117], ["O", 0.5721, 0.5481, 0.8588], ["Ca", 0.4965, 0.1889, 0.5862], ["Ca", 0.6877, 0.2682, 0.9186], ["O", 0.8421, 0.4376, 0.6764], ["O", 0.0544, 0.3851, 0.4901], ["Ca", 0.0219, 0.7224, 0.4935], ["O", 0.1821, 0.6287, 0.7007], ["Hf", 0.1385, 0.5111, 0.8373], ["O", 0.1635, 0.5228, 0.7825], ["Hf", 0.4995, 0.0075, 0.5214], ["O", 0.0389, 0.2958, 0.9328], ["O", 0.1099, 0.409, 0.7105], ["Ca", 0.4991, 0.0546, 0.7039], ["O", 0.6662, 0.0544, 0.7398], ["O", 0.6526, 0.4521, 0.5336], ["Hf", 0.2314, 0.4756, 0.6866], ["Ca", 0.5789, 0.666, 0.808], ["O", 0.3832, 0.7917, 0.8883], ["O", 0.7479, 0.6742, 0.8901], ["O", 0.7603, 0.4525, 0.9222], ["Ca", 0.793, 0.0887, 0.5548], ["O", 0.3537, 0.1094, 0.8515], ["O", 0.1383, 0.3866, 0.5658], ["O", 0.2783, 0.4696, 0.8544], ["O", 0.7558, 0.1056, 0.9537], ["O", 0.1559, 0.9075, 0.5359], ["O", 0.0054, 0.7872, 0.9595], ["O", 0.2307, 0.1525, 0.7974], ["O", 0.0982, 0.5063, 0.9009], ["Hf", 0.3843, 0.8686, 0.7747], ["Ca", 0.2015, 0.5336, 0.5261], ["O", 0.5726, 0.1528, 0.8773], ["Hf", 0.4308, 0.1772, 0.9079], ["Hf", 0.2417, 0.787, 0.862], ["O", 0.8561, 0.4705, 0.5877], ["O", 0.0949, 0.3554, 0.8248], ["Ca", 0.4599, 0.5073, 0.5518], ["O", 0.1217, 0.6372, 0.9985], ["Ca", 0.254, 0.0438, 0.4752], ["Hf", 0.1225, 0.1511, 0.9272], ["O", 0.1176, 0.1458, 0.9847], ["O", 0.0675, 0.6448, 0.5514], ["O", 0.2892, 0.8997, 0.8244], ["Ca", 0.8315, 0.7159, 0.943], ["Hf", 0.9431, 0.4321, 0.9195], ["O", 0.7622, 0.5838, 0.8156], ["Ca", 0.0317, 0.5599, 0.7394], ["O", 0.8102, 0.5993, 0.7353], ["O", 0.7115, 0.7204, 0.4671], ["Hf", 0.7973, 0.4419, 0.7287], ["O", 0.4048, 0.3865, 0.4312], ["O", 0.9285, 0.4036, 0.7569], ["O", 0.5946, 0.8882, 0.4975], ["O", 0.1087, 0.1403, 0.5271], ["O", 0.6109, 0.0796, 0.5533], ["Ca", 0.2027, 0.2914, 0.513], ["O", 0.967, 0.2675, 0.6407], ["O", 0.8667, 0.8016, 0.8234], ["O", 0.2508, 0.841, 0.7464], ["O", 0.413, 0.7168, 0.7894], ["O", 0.3556, 0.4838, 0.7228], ["Ca", 0.7227, 0.5313, 0.4794], ["O", 0.8475, 0.2665, 0.5481], ["O", 0.4114, 0.3228, 0.8848], ["O", 0.6981, 0.007, 0.8244], ["O", 0.9631, 0.0282, 0.5733], ["O", 0.491, 0.7811, 0.9506], ["O", 0.9118, 0.571, 0.4842], ["O", 0.4755, 0.663, 0.512], ["Hf", 0.7592, 0.8181, 0.8635], ["Ca", 0.1832, 0.6461, 0.6036], ["Hf", 0.6926, 0.1696, 0.8369], ["O", 0.4307, 0.0105, 0.9214], ["O", 0.2135, 0.6621, 0.475], ["O", 0.6799, 0.6398, 0.974], ["O", 0.3926, 0.9224, 0.5479], ["Ca", 0.3158, 0.7694, 0.5278], ["Ca", 0.5027, 0.3856, 0.8404], ["Hf", 0.3625, 0.8776, 0.9393], ["Hf", 0.408, 0.141, 0.7991], ["O", 0.5665, 0.2026, 0.7973], ["O", 0.9517, 0.5761, 0.9455], ["Ca", 0.0415, 0.8227, 0.807], ["O", 0.2988, 0.3328, 0.6621], ["O", 0.6028, 0.7956, 0.849], ["O", 0.6861, 0.3478, 0.855], ["O", 0.3289, 0.8895, 0.9913], ["O", 0.6119, 0.1786, 0.4454], ["O", 0.8288, 0.3581, 0.4539], ["Ca", 0.4434, 0.2543, 0.4802], ["O", 0.1164, 0.9012, 0.8657], ["O", 0.6938, 0.7904, 0.7736], ["Hf", 0.5437, 0.7445, 0.4733], ["O", 0.1901, 0.9801, 0.9383], ["O", 0.8703, 0.0641, 0.5], ["Hf", 0.1136, 0.6264, 0.9423], ["O", 0.7996, 0.253, 0.7141], ["O", 0.8072, 0.1594, 0.8788], ["O", 0.1763, 0.7587, 0.9153], ["O", 0.9846, 0.042, 0.9277], ["Hf", 0.7422, 0.3736, 0.5696], ["Ca", 0.2562, 0.0438, 0.5646], ["Ca", 0.9908, 0.2707, 0.706], ["O", 0.2117, 0.1934, 0.6052], ["O", 0.3133, 0.6166, 0.564], ["Ca", 0.913, 0.338, 0.8154], ["O", 0.5428, 0.2362, 0.7139], ["O", 0.6973, 0.934, 0.8988], ["O", 0.2709, 0.2181, 0.9241], ["Ca", 0.1851, 0.3343, 0.768], ["O", 0.2537, 0.5415, 0.9546], ["O", 0.8929, 0.8681, 0.9008], ["O", 0.6561, 0.2983, 0.6096]]}, "structure_after_r2scan": {"lattice_angstrom": [[12.219, 0.0, 0.0], [0.0, 12.219, 0.0], [0.0, 0.0, 36.313]], "sites_fractional": [["In", 0.9835, 0.9603, 0.4219], ["In", 0.2662, 0.278, 0.4115], ["In", 0.9638, 0.4486, 0.4472], ["In", 0.2523, 0.737, 0.4277], ["In", 0.5191, 0.0349, 0.4224], ["In", 0.7324, 0.2418, 0.42], ["In", 0.502, 0.4804, 0.4025], ["In", 0.7658, 0.7437, 0.4146], ["As", 0.1027, 0.3863, 0.3847], ["As", 0.3742, 0.123, 0.3759], ["As", 0.132, 0.8609, 0.381], ["As", 0.3625, 0.621, 0.3758], ["As", 0.641, 0.3636, 0.3693], ["As", 0.8767, 0.1161, 0.3837], ["As", 0.6208, 0.8781, 0.3823], ["As", 0.8888, 0.6008, 0.383], ["In", 0.9978, 0.2481, 0.3395], ["In", 0.2471, 0.9945, 0.3368], ["In", 0.9974, 0.7411, 0.3387], ["In", 0.2369, 0.4932, 0.3368], ["In", 0.4959, 0.2445, 0.3341], ["In", 0.749, 0.9986, 0.3381], ["In", 0.4963, 0.7515, 0.3381], ["In", 0.7601, 0.5084, 0.3348], ["As", 0.125, 0.125, 0.2944], ["As", 0.375, 0.375, 0.2944], ["As", 0.125, 0.625, 0.2944], ["As", 0.375, 0.875, 0.2944], ["As", 0.625, 0.125, 0.2944], ["As", 0.875, 0.375, 0.2944], ["As", 0.625, 0.625, 0.2944], ["As", 0.875, 0.875, 0.2944], ["In", 0.0, 0.0, 0.2524], ["In", 0.25, 0.25, 0.2524], ["In", 0.0, 0.5, 0.2524], ["In", 0.25, 0.75, 0.2524], ["In", 0.5, 0.0, 0.2524], ["In", 0.75, 0.25, 0.2524], ["In", 0.5, 0.5, 0.2524], ["In", 0.75, 0.75, 0.2524], ["As", 0.125, 0.375, 0.2103], ["As", 0.375, 0.125, 0.2103], ["As", 0.125, 0.875, 0.2103], ["As", 0.375, 0.625, 0.2103], ["As", 0.625, 0.375, 0.2103], ["As", 0.875, 0.125, 0.2103], ["As", 0.625, 0.875, 0.2103], ["As", 0.875, 0.625, 0.2103], ["In", 0.0, 0.25, 0.1682], ["In", 0.25, 0.0, 0.1682], ["In", 0.0, 0.75, 0.1682], ["In", 0.25, 0.5, 0.1682], ["In", 0.5, 0.25, 0.1682], ["In", 0.75, 0.0, 0.1682], ["In", 0.5, 0.75, 0.1682], ["In", 0.75, 0.5, 0.1682], ["As", 0.125, 0.125, 0.1262], ["As", 0.375, 0.375, 0.1262], ["As", 0.125, 0.625, 0.1262], ["As", 0.375, 0.875, 0.1262], ["As", 0.625, 0.125, 0.1262], ["As", 0.875, 0.375, 0.1262], ["As", 0.625, 0.625, 0.1262], ["As", 0.875, 0.875, 0.1262], ["In", 0.9913, 0.0089, 0.0868], ["In", 0.2507, 0.2498, 0.0837], ["In", 0.9961, 0.5036, 0.0833], ["In", 0.2529, 0.7531, 0.0832], ["In", 0.4958, 0.002, 0.0824], ["In", 0.7431, 0.2578, 0.0835], ["In", 0.505, 0.4952, 0.0832], ["In", 0.7505, 0.7494, 0.0839], ["As", 0.1278, 0.3786, 0.0426], ["As", 0.3637, 0.1203, 0.0389], ["As", 0.1197, 0.8885, 0.0479], ["As", 0.3996, 0.6379, 0.0426], ["As", 0.6296, 0.3798, 0.0342], ["As", 0.8863, 0.1472, 0.044], ["As", 0.6293, 0.8772, 0.0388], ["As", 0.8548, 0.6106, 0.0408], ["In", 0.0038, 0.2694, 0.9952], ["In", 0.2165, 0.0067, 0.9972], ["In", 0.0029, 0.7435, 0.0163], ["In", 0.2484, 0.5272, 0.0104], ["In", 0.4985, 0.2402, 0.0011], ["In", 0.7512, 0.0279, 0.0086], ["In", 0.5471, 0.7212, 0.995], ["In", 0.762, 0.4846, 0.9814], ["Hf", 0.2299, 0.3418, 0.6081], ["O", 0.1431, 0.6656, 0.8325], ["Ca", 0.9913, 0.8266, 0.585], ["O", 0.1623, 0.9813, 0.6959], ["Hf", 0.8098, 0.6895, 0.7757], ["O", 0.3644, 0.1319, 0.5333], ["O", 0.3862, 0.3482, 0.5953], ["Hf", 0.0023, 0.9807, 0.5219], ["Hf", 0.7333, 0.5006, 0.8623], ["O", 0.8774, 0.8439, 0.4406], ["O", 0.3974, 0.7887, 0.451], ["O", 0.1169, 0.1293, 0.8709], ["Ca", 0.7601, 0.2616, 0.6527], ["Ca", 0.5051, 0.9319, 0.8643], ["O", 0.4268, 0.039, 0.4697], ["O", 0.6257, 0.3694, 0.7537], ["O", 0.4114, 0.1156, 0.6457], ["Ca", 0.4592, 0.2824, 0.6568], ["Ca", 0.77, 0.8778, 0.4899], ["Hf", 0.6043, 0.9169, 0.7714], ["Ca", 0.9547, 0.4715, 0.542], ["O", 0.0742, 0.9858, 0.7899], ["O", 0.3354, 0.4073, 0.5113], ["Ca", 0.3643, 0.529, 0.4686], ["Ca", 0.2264, 0.136, 0.6664], ["Ca", 0.1147, 0.7975, 0.6931], ["O", 0.2527, 0.2064, 0.4618], ["O", 0.5425, 0.5673, 0.4499], ["Ca", 0.2502, 0.3978, 0.9122], ["O", 0.9108, 0.837, 0.5258], ["O", 0.3361, 0.0377, 0.7494], ["Ca", 0.9206, 0.2254, 0.4928], ["Ca", 0.2393, 0.272, 0.8421], ["O", 0.119, 0.1818, 0.7265], ["Ca", 0.2342, 0.6135, 0.764], ["O", 0.3805, 0.2822, 0.7985], ["Hf", 0.1674, 0.0402, 0.7463], ["O", 0.8765, 0.358, 0.971], ["Ca", 0.0073, 0.1885, 0.5869], ["Hf", 0.0455, 0.884, 0.9177], ["O", 0.15, 0.4729, 0.6334], ["Ca", 0.536, 0.6708, 0.8954], ["O", 0.9534, 0.7267, 0.7518], ["O", 0.481, 0.8681, 0.7364], ["O", 0.0742, 0.9658, 0.4693], ["O", 0.4685, 0.9544, 0.8021], ["O", 0.7665, 0.1875, 0.791], ["O", 0.0771, 0.7705, 0.6338], ["Hf", 0.6494, 0.1947, 0.748], ["O", 0.5185, 0.2262, 0.9463], ["Ca", 0.4363, 0.3557, 0.7473], ["O", 0.9097, 0.4559, 0.8629], ["Hf", 0.1697, 0.0241, 0.8341], ["Ca", 0.9522, 0.4324, 0.6401], ["Hf", 0.8116, 0.0129, 0.9114], ["O", 0.569, 0.5241, 0.8565], ["Ca", 0.4721, 0.1771, 0.5846], ["Ca", 0.6847, 0.2568, 0.9132], ["O", 0.8079, 0.4201, 0.6778], ["O", 0.0451, 0.3733, 0.4915], ["Ca", 0.0056, 0.7089, 0.4969], ["O", 0.1574, 0.6127, 0.7035], ["Hf", 0.0876, 0.4928, 0.839], ["O", 0.0885, 0.5163, 0.7834], ["Hf", 0.4802, 0.994, 0.5207], ["O", 0.0439, 0.2951, 0.9306], ["O", 0.0572, 0.4015, 0.7014], ["Ca", 0.4688, 0.032, 0.7013], ["O", 0.6371, 0.0316, 0.7353], ["O", 0.6365, 0.4397, 0.5333], ["Hf", 0.1965, 0.4608, 0.6885], ["Ca", 0.5606, 0.6414, 0.805], ["O", 0.3764, 0.7819, 0.8829], ["O", 0.7403, 0.6648, 0.8869], ["O", 0.7622, 0.4416, 0.9189], ["Ca", 0.7717, 0.0792, 0.5534], ["O", 0.3426, 0.0923, 0.8507], ["O", 0.1202, 0.3702, 0.5665], ["O", 0.234, 0.4528, 0.8524], ["O", 0.7455, 0.0782, 0.9555], ["O", 0.1306, 0.8911, 0.5447], ["O", 0.0001, 0.7755, 0.9576], ["O", 0.217, 0.137, 0.796], ["O", 0.0829, 0.5103, 0.902], ["Hf", 0.356, 0.8464, 0.7722], ["Ca", 0.1836, 0.5171, 0.5271], ["O", 0.564, 0.1531, 0.8734], ["Hf", 0.4188, 0.1637, 0.9046], ["Hf", 0.2283, 0.7718, 0.8596], ["O", 0.8355, 0.4513, 0.5901], ["O", 0.0677, 0.3344, 0.8238], ["Ca", 0.4405, 0.4953, 0.5538], ["O", 0.12, 0.6341, 0.9993], ["Ca", 0.2401, 0.039, 0.4794], ["Hf", 0.1161, 0.1421, 0.9264], ["O", 0.1064, 0.1353, 0.9839], ["O", 0.0493, 0.6258, 0.5518], ["O", 0.2677, 0.8876, 0.8218], ["Ca", 0.8243, 0.7082, 0.939], ["Hf", 0.9392, 0.4273, 0.9187], ["O", 0.7527, 0.5765, 0.8129], ["Ca", 0.9891, 0.5528, 0.7336], ["O", 0.7984, 0.5699, 0.7376], ["O", 0.699, 0.7101, 0.4666], ["Hf", 0.7719, 0.4129, 0.7305], ["O", 0.395, 0.3769, 0.4316], ["O", 0.9064, 0.366, 0.7557], ["O", 0.5792, 0.8751, 0.4989], ["O", 0.0943, 0.1236, 0.528], ["O", 0.5886, 0.0716, 0.5515], ["Ca", 0.1938, 0.2752, 0.5156], ["O", 0.9371, 0.2494, 0.6412], ["O", 0.8611, 0.7843, 0.8197], ["O", 0.2103, 0.8149, 0.7512], ["O", 0.39, 0.6965, 0.7875], ["O", 0.2814, 0.4426, 0.736], ["Ca", 0.7115, 0.5196, 0.48], ["O", 0.83, 0.2555, 0.5471], ["O", 0.3925, 0.31, 0.8822], ["O", 0.6874, 0.9689, 0.8203], ["O", 0.9374, 0.018, 0.5745], ["O", 0.4761, 0.7609, 0.9466], ["O", 0.8985, 0.5573, 0.4856], ["O", 0.456, 0.6505, 0.5133], ["Hf", 0.7466, 0.8086, 0.8582], ["Ca", 0.1562, 0.6355, 0.605], ["Hf", 0.6857, 0.1276, 0.8336], ["O", 0.4173, 0.9943, 0.918], ["O", 0.2029, 0.6534, 0.4762], ["O", 0.6764, 0.6325, 0.9707], ["O", 0.3709, 0.9103, 0.5468], ["Ca", 0.2969, 0.7523, 0.5304], ["Ca", 0.5156, 0.3451, 0.8401], ["Hf", 0.3476, 0.8612, 0.9361], ["Hf", 0.3919, 0.116, 0.7979], ["O", 0.5562, 0.1616, 0.7971], ["O", 0.9406, 0.5657, 0.949], ["Ca", 0.039, 0.8065, 0.7978], ["O", 0.2804, 0.3247, 0.6642], ["O", 0.5915, 0.7724, 0.8455], ["O", 0.7041, 0.3365, 0.8515], ["O", 0.3258, 0.8799, 0.9885], ["O", 0.6, 0.1702, 0.445], ["O", 0.8208, 0.3458, 0.4547], ["Ca", 0.43, 0.2454, 0.4796], ["O", 0.1029, 0.8864, 0.8646], ["O", 0.6717, 0.7686, 0.7679], ["Hf", 0.5306, 0.7301, 0.475], ["O", 0.1806, 0.9712, 0.9369], ["O", 0.8589, 0.0509, 0.4999], ["Hf", 0.1053, 0.6229, 0.9434], ["O", 0.766, 0.2318, 0.7124], ["O", 0.7974, 0.1343, 0.8767], ["O", 0.1774, 0.7524, 0.9156], ["O", 0.975, 0.0318, 0.9263], ["Hf", 0.7226, 0.3593, 0.5693], ["Ca", 0.2368, 0.0291, 0.568], ["Ca", 0.958, 0.2435, 0.7053], ["O", 0.187, 0.1821, 0.6078], ["O", 0.2925, 0.6014, 0.5662], ["Ca", 0.8839, 0.3129, 0.8168], ["O", 0.5083, 0.215, 0.7146], ["O", 0.6841, 0.9224, 0.8943], ["O", 0.2677, 0.1994, 0.9275], ["Ca", 0.1274, 0.3378, 0.7646], ["O", 0.2428, 0.5301, 0.9533], ["O", 0.8825, 0.856, 0.8991], ["O", 0.6319, 0.2811, 0.6073]]}, "definitions": "The barrier for holes is the channel's valence edge less the insulator's, and that for electrons is the insulator's conduction edge less the channel's. By our own rule, the glass's valence edge passes over one filled level for every 20 anions, which in oxides usually puts it 0.2 to 0.7 eV under the highest, and with nitrogen can put it further. Its conduction edge passes over up to as many empty levels that are spread over fewer than ten atoms.", "run_times": ["r²SCAN and HSE06 on the channel's crystal in our DFT code (8 atoms): 52 s on 16 vCPUs (AMD EPYC).", "melt, quench and vibrations of the glass with PET-MAD, 6 runs (108 atoms): 1,564 to 2,542 s each on 4 vCPUs (AMD EPYC).", "r²SCAN relaxation of the glass in our DFT code, 6 runs (108 atoms): 190 to 633 s each on 16 vCPUs (AMD EPYC, Intel Xeon).", "levels of the glass in our DFT code, once with HSE06 and twice with dielectric-dependent PBE0, 6 runs (108 atoms): 453 to 905 s each on 16 vCPUs (AMD EPYC, Intel Xeon).", "melt and quench of the insulator on the channel with PET-MAD, 10 runs (256 atoms): 740 to 1,369 s each on 16 vCPUs (AMD EPYC, Intel Xeon).", "r²SCAN relaxation of the stack in our DFT code, 10 runs (256 atoms): 409 to 1,221 s each on 16 vCPUs (AMD EPYC, Intel Xeon)."]}